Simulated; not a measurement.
{"formula": "LaV3O9", "space_group": "P2_1/m", "property": "quasiparticle band gap", "method": {"name": "G₀W₀ from r²SCAN with the DFT code's correction for the incomplete basis and the self-energy's off-diagonal terms, without phonons or spin–orbit coupling, but for the values that name the coupling", "program": "The DFT code, with the basis correction and the off-diagonal terms from", "known_error": "In our tests on 28 compounds of Ti, V or Cr, G₀W₀ from r²SCAN with the basis correction and the self-energy's diagonal alone missed 9 measured band gaps by 0.3 eV on average (by 6% in the median) and by 0.9 at worst, and was too wide in 7 and too narrow in 2. It lay from 0.27 eV below to 2.61 eV above the 19 measured optical gaps, which excitons can lower, and differed from them by 32% in the median. Spin–orbit coupling was included in 24 of those tests."}, "notes": ["For the gap with spin–orbit coupling, each band edge is moved as the coupling moves it in r²SCAN.", "Excitons absorb light below this gap: by some tens of meV in a covalent semiconductor, by up to several tenths of an eV in an oxide, and by 1 to 4 eV where molecular ions or separate groups, such as NO₂⁻ or VO₄³⁻, hold them.", "Coordinates of k are in the reciprocal axes of the conventional cell."], "caution": "Some of these results are doubtful; see the notes after them.", "structure": {"cell": {"a": 4.974, "b": 9.489, "c": 7.44, "beta": 100.25}, "sites": [["La", "2e", 0.0784, 0.25, 0.0009], ["V", "2e", 0.7358, 0.25, 0.3487], ["V", "4f", 0.4441, 0.5725, 0.3011], ["O", "2e", 0.0654, 0.25, 0.3532], ["O", "2e", 0.6141, 0.25, 0.125], ["O", "2e", 0.7165, 0.25, 0.723], ["O", "4f", 0.2227, 0.0089, 0.1442], ["O", "4f", 0.2817, 0.1096, 0.7815], ["O", "4f", 0.3883, 0.5926, 0.5598]], "relaxed_in": "r²SCAN", "starting_structure": "a calculated one from the Materials Project"}, "values": {"band_gap_eV": 4.43, "gap_type": "indirect, but nearly direct", "valence_top_at": "zone-boundary point k = (0, 0, 0.5)", "conduction_bottom_at": "zone-boundary point k = (0.5, 0, 0)", "least_direct_gap_eV": 4.46, "least_direct_gap_at": "zone-boundary point k = (0.5, 0, 0)", "numerical_error_eV": 0.25, "quasiparticle_weight_at_valence_top": 0.73, "quasiparticle_weight_at_conduction_bottom": 0.73, "gap_between_the_same_states_in_r²SCAN_eV": 2.93, "gap_between_the_same_states_with_bare_exchange_eV": 15.4, "band_gap_with_spin_orbit_eV": 4.43, "least_direct_gap_with_spin_orbit_eV": 4.46}, "ground_state": {"method": "r²SCAN", "program": "dft", "energy_above_hull_meV_per_atom": 14, "band_gap_eV": 2.93, "magnetic_order": "none"}, "notes_on_the_results": {"notes": ["Other k-points, in another valley or along a flat band, lie so near an edge in energy that whether the gap is direct is too close to tell. Taken at face value, the valence band is about as high at a point near k = (0.19, 0.06, −0.43) as at the zone-boundary point k = (0, 0, 0.5).", "On 16 k-points, with the screening and the empty bands cut off at 100 eV, G₀W₀'s gap is an unconverged 4.74 eV between the two states that form the edges with the basis correction, but before the bands mix. Extrapolating the mesh, from 8 and 16 points, changes that by 0.00 eV. The DFT code's own correction for the incomplete basis, taken from two further runs on that finer mesh, one without it and one with it and with the program's own choice of bands and screening cutoff, changes it by −0.30 eV. The self-energy's off-diagonal terms, which let the bands mix, are from one more run on that mesh, with more bands, and change the gap by −0.01 eV. The numerical error is about ±0.25 eV, mostly from the basis. The basis's share of that error isn't measured for this crystal, but is taken as 40% of the correction, and at least 0.25 eV. That of the mixing is taken as 1% of the gap.", "r²SCAN can mix the empty f levels of La with the d levels, which the off-diagonal terms can undo.", "The weights Z, the gaps between the same states and any remark on the bands' order are for the states before they mix.", "The compact d and f levels of La and V converge very slowly with the basis in GW, so where they form a band edge, the gap rests on the DFT code's correction for that basis, and may be off by a few tenths of an eV. Its accuracy isn't established for V, where the error may be larger.", "Spin–orbit coupling changes r²SCAN's gap by under 0.02 eV.", "The quasiparticle equation is linearised, but for the off-diagonal terms' effect, which is the difference between its roots with and without them. The weights Z are from the runs without the basis correction.", "The DFT code gives the quasiparticle levels and their correction for the basis, and our own scripts extrapolate them in k-points and interpolate them onto a denser mesh of k-points."]}, "run_times": {"this_property": ["G₀W₀@r²SCAN quasiparticle energies with their ground state (26 atoms, 8 k-points, 889 bands, 100 eV screening cutoff): 1.7 min on 4 vCPUs (AMD EPYC).", "G₀W₀@r²SCAN quasiparticle energies with their ground state (26 atoms, 16 k-points, 889 bands, 100 eV screening cutoff): 46 s on 16 vCPUs (AMD EPYC).", "r²SCAN single point with band energies, 2 runs (26 atoms, 24 k-points): 13 s (bands at 1 k-point) and 17 s (bands at 8 k-points) on 4 vCPUs (AMD EPYC).", "G₀W₀@r²SCAN quasiparticle energies without the basis correction, with their ground state (26 atoms, 16 k-points, 889 bands, 100 eV screening cutoff): 8.3 min on 4 vCPUs (Intel Xeon).", "G₀W₀@r²SCAN quasiparticle energies with the basis correction, with their ground state (26 atoms, 16 k-points, 629 bands, 101 eV screening cutoff): 10 min on 4 vCPUs (Intel Xeon).", "G₀W₀@r²SCAN quasiparticle energies with the basis correction and off-diagonal terms, with their ground state (26 atoms, 16 k-points, 756 bands, 101 eV screening cutoff): 65 min on 4 vCPUs (Intel Xeon).", "r²SCAN+SOC single point with band energies (26 atoms, 24 k-points, with a search for the band edges over many further k-points): 27 s on 16 vCPUs (AMD EPYC).", "Together these used 6.0 vCPU-hours."]}}